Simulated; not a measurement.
{"formula": "HfPdAu2", "space_group": "Pmmn", "property": "orbital make-up of the electronic states", "method": {"name": "r²SCAN, with Löwdin's projections of the states", "program": "our DFT code", "known_error": "In our tests on 61 crystals, our DFT code and VASP agreed within 0.05 eV on a centre and 1 point on a share nine times in ten, but another choice of orbitals often changes a share by 10 to 60% of itself, and typically moves a centre by 0.1 eV, or by 0.3 for an early metal's d and 0.7 for a metal's p."}, "notes": ["Our DFT code projects the states on free atoms' orbitals, made orthogonal by Löwdin's method, and our own script averages over energy, so counts and shares are approximate.", "A shell's centre is the mean energy of the middle 80% of its filled states, over all its element's atoms, and its marks are the means around their 10% and 90% points. Its count includes its share of the bonds, so a formally empty shell has one too.", "Energies are from the Fermi level, and states are counted down to −12 eV, or −17 for Hf 5d. A shell may have gaps between its marks, so its centre is a mean and needn't be a level. Weight in a distant band can pull a mark far out, and the centre too.", "Densities of states are of both spins, and are converged to about 5%, except beside narrow peaks and in dips. Those at the Fermi level are averaged over about 0.1 eV, so beside a steep edge they take in its tail.", "The rest of the states lies in shells that aren't named, such as most elements' outer s, or in no orbital, as between the atoms. Most metals' empty p shells aren't projected on, so their neighbours' counts and shares take in part of that weight.", "These states are calculated without spin–orbit coupling, which would split Au 5d and Hf 5d."], "values": {"filled_shells": {"Hf 5d": {"electrons_per_atom": 3.0, "centre_eV": -3.27, "lower_mark_eV": -6.6, "upper_mark_eV": -0.5}, "Pd 4d": {"electrons_per_atom": 9.3, "centre_eV": -3.31, "lower_mark_eV": -5.6, "upper_mark_eV": -2.0}, "Au 5d": {"electrons_per_atom": 9.6, "centre_eV": -5.18, "lower_mark_eV": -6.6, "upper_mark_eV": -3.0}}, "states_at_the_fermi_level_per_eV_per_atom": 0.39, "mean_states_per_eV_per_atom_in_ranges_from_the_fermi_level": {"−1.5 to 0 eV": 0.4, "−0.3 to 0 eV": 0.45, "0 to 0.3 eV": 0.31, "0 to 1.5 eV": 0.36}, "shares_at_the_fermi_level_percent": {"Hf 5d": 42, "Au 5d": 14, "Pd 4d": 9, "the rest": 36}, "states_at_the_fermi_level_per_eV_per_atom_of_its_element": {"Hf 5d": 0.66, "Pd 4d": 0.13, "Au 5d": 0.11}}, "structure": {"origin_choice": 2, "cell": {"a": 4.803, "b": 5.705, "c": 5.027}, "sites": [["Hf", "2a", 0.25, 0.25, 0.1475], ["Pd", "2b", 0.25, 0.75, 0.1489], ["Au", "4e", 0.25, 0.5029, 0.6584]], "relaxed_in": "r²SCAN", "starting_structure": "a calculated one from the Open Quantum Materials Database"}, "ground_state": {"method": "r²SCAN", "program": "our DFT code", "energy_above_hull_meV_per_atom": 0, "magnetic_order": "none"}, "notes_on_the_results": {"notes": ["Within 1.5 eV of the Fermi level the density of states, per eV and atom and averaged over about 0.1 eV, is highest (0.47) at −0.15 eV. Within 1.5 eV of the Fermi level it is lowest (0.30) at +0.15 eV."]}, "run_times": {"this_property": ["Our DFT code, r²SCAN single point with density of states (8 atoms, 336 k-points, 2,184-point k-mesh for the density of states): 29 s on 16 vCPUs (AMD EPYC)."]}}